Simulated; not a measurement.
{"material": "ZrGe₂ on BeTe(110)", "family": "semiconductors under one contact", "design": {"semiconductor": "BeTe", "face": "(110)", "contact": "ZrGe2"}, "name": "ZrGe₂ on BeTe(110)", "semiconductor": "BeTe", "semiconductor_face": "(110)", "contact": "ZrGe2", "contact_structure": "C49", "contact_space_group": "Cmcm", "spin": "none, so any magnetic order is left out", "terminating_element": null, "segregated_element": null, "method": "Periodic cells of alternating semiconductor and contact, each with two interfaces and its own orientation of the contact, which takes the strain. The learned potential PET-MAD chose each cell's endings and arrangement. Our DFT code then relaxed all but the semiconductor's middle in r²SCAN (PAW, 480 eV). A barrier joins r²SCAN's Fermi level to the bulk's HSE06 band edges through the electrostatic potential in that middle, with spin–orbit coupling in the valence edge. It and the interface energy are means of the cell's two interfaces. The interface energy is against the bulk semiconductor and the strained contact, whose strain energy is the learned potential's, at the chemical potentials given, which are in the middle of any range that is left free, and against the pure element for any added atoms. That with no reservoir has each cell at the potentials that favour it least, of those that the two crystals allow. A relaxation has settled once its forces are under 0.12 eV/Å and the next step promises under 0.03 eV, or once they are under 0.35 eV/Å and two steps have gained under 0.03 eV.", "check_against_measurements": {"summary": "The calculated electron barriers were compared with 84 published values, for cleanly laid metals and a few silicides on 16 semiconductors, and their difference between two semiconductors under one contact was 0.42 eV off (root mean square), or 0.38 eV without two partly finished cases. Diamond, SiC, GaN and ZnO were then set aside, as their barriers had been 0.6 to 1.2 eV off in separate checks of changing the contact, and on the other eleven it was 0.30 eV off, against 0.58 eV for predicting none, with barriers that were 0.16 eV too low on average, and nearly 0.4 eV on ZnS, ZnTe and CdTe. The difference between two contacts on one III–V crystal was worse than predicting none, and so was that between two nitrides or other such compounds on Si or Ge. On Ge, counting a later comparison, six of the seven contacts that were calculated under 0.35 eV measure 0.49 to 0.60. The ordered alloys, InAs, GaSb, AlSb, AlP, BP, BAs, BeTe, CdSe, the polar faces of CdS, compound contacts on any of these but Si and Ge, hole barriers, interface energies and the effect of changing the face are unchecked.", "properties": {"electron barrier": {"bar": "missed, with an error in a change of 0.42 eV, against a bar of 0.40 and 1.50 for predicting no change, once two partly finished cases are counted", "least_change_taken_as_resolved": "0.45 eV"}}, "failed": {"a barrier's change between two contacts on one III–V crystal": "an error in a change of 0.22 eV, against a bar of 0.40 and 0.17 for predicting no change", "a barrier's change between two nitrides or other such compounds on Si or Ge": "an error in a change of 0.36 eV, against a bar of 0.40 and 0.26 for predicting no change"}}, "notes": ["every interface is clean and at 0 K; the search lets the outer 3 to 4 Å of each crystal mix, which for a reactive metal can take up most or all of the contact, as that may be only 11 Å thick", "the search is short and can miss the lowest arrangement, and the barriers have no image lowering or band bending", "the k-mesh is shifted to leave out the zone's centre, so states at a band's very edge aren't sampled; a negative barrier means that the Fermi level lies in the band, and its size is rough", "VASP supplied the band edges' small steps from the k-mesh to the true extrema, and the spin–orbit shift"], "caution": "Some of these results are doubtful; see the notes after them.", "electron_barrier_eV": 1.69, "hole_barrier_eV": 0.72, "hse06_band_gap_eV": 2.41, "interface_energy_J_per_m2": 0.51, "interface_energy_with_no_reservoir_J_per_m2": 1.25, "values_are": "means over the cells", "cells_without_a_result": 0, "barrier_standard_error_eV": 0.11, "barrier_standard_error_is": "from these cells' scatter", "chemical_potentials_against_the_elements_eV": {"Be": -0.47, "Te": -0.47, "Zr": -0.94, "Ge": -0.47}, "cells": [{"contact_face": "(010)", "contact_strains_percent": [6.1, -1.0], "area_angstrom2": 90.6, "formula": "Be49Ge48Te55Zr30", "electron_barrier_eV": 1.41, "hole_barrier_eV": 1.0, "interface_energy_J_per_m2": 0.37, "k_mesh": [4, 2, 1], "largest_force_eV_per_angstrom": 0.071, "relaxation_settled": true, "thickest_mixed_layer_angstrom": 1.0, "contact_atoms": 78, "contact_atoms_over_3.6_angstrom_from_the_semiconductors": 56, "structure_from_the_learned_potential": {"lattice_angstrom": [[8.005, 0.0, 0.0], [0.0, 11.32, 0.0], [-1.974, 2.497, 44.927]], "species": ["Zr", "Zr", "Zr", "Zr", "Zr", "Zr", "Ge", "Ge", "Ge", "Ge", "Ge", "Ge", "Ge", "Ge", "Ge", "Ge", "Ge", "Zr", "Zr", "Zr", "Zr", "Zr", "Zr", "Te", "Ge", "Te", "Be", "Te", "Te", "Te", "Be", "Be", "Te", "Te", "Be", "Te", "Te", "Be", "Be", "Be", "Be", "Be", "Be", "Be", "Te", "Te", "Te", "Te", "Te", "Te", "Te", "Te", "Be", "Be", "Be", "Be", "Te", "Te", "Te", "Te", "Be", "Be", "Be", "Be", "Te", "Te", "Te", "Te", "Be", "Be", "Be", "Be", "Te", "Te", "Te", "Te", "Be", "Be", "Be", "Be", "Te", "Te", "Te", "Te", "Be", "Be", "Be", "Be", "Te", "Te", "Te", "Te", "Be", "Be", "Be", "Be", "Te", "Te", "Te", "Te", "Be", "Be", "Be", "Be", "Te", "Te", "Te", "Te", "Be", "Be", "Be", "Be", "Be", "Be", "Be", "Be", "Te", "Te", "Te", "Te", "Te", "Te", "Te", "Te", "Te", "Te", "Zr", "Zr", "Zr", "Zr", "Zr", "Zr", "Be", "Be", "Ge", "Ge", "Ge", "Ge", "Ge", "Ge", "Ge", "Ge", "Ge", "Ge", "Ge", "Ge", "Zr", "Zr", "Zr", "Zr", "Zr", "Zr", "Ge", "Ge", "Ge", "Ge", "Ge", "Ge", "Ge", "Ge", "Ge", "Ge", "Ge", "Ge", "Zr", "Zr", "Zr", "Zr", "Zr", "Zr", "Ge", "Ge", "Ge", "Ge", "Ge", "Ge", "Ge", "Ge", "Ge", "Ge", "Ge", "Ge"], "cartesian_positions_angstrom": [[6.005, 3.2, -17.975], [6.006, 10.697, -17.952], [2.01, 3.241, -17.949], [2.012, 10.632, -17.918], [6.021, 6.941, -17.907], [1.996, 6.95, -17.88], [4.033, 5.066, -17.123], [7.986, 5.072, -17.121], [0.284, 1.289, -17.051], [4.05, 8.808, -17.055], [3.737, 1.282, -17.025], [7.974, 8.807, -17.016], [6.02, 1.32, -15.975], [1.995, 4.964, -15.39], [6.034, 5.098, -15.322], [2.062, 8.896, -15.324], [5.97, 8.764, -15.167], [7.883, 10.8, -14.922], [7.913, 3.111, -14.93], [4.133, 3.094, -14.907], [3.974, 6.858, -14.909], [4.131, 10.821, -14.866], [0.061, 6.941, -14.765], [1.982, 1.334, -13.737], [6.043, 1.159, -13.53], [0.083, 9.024, -12.571], [6.013, 3.049, -12.229], [3.977, 4.488, -12.194], [0.022, 4.495, -12.19], [3.971, 9.79, -12.075], [1.99, 3.004, -11.951], [5.957, 8.602, -11.702], [5.979, 1.49, -10.145], [2.005, 7.108, -10.04], [4.009, 11.269, -10.108], [2.042, 1.481, -9.999], [5.994, 7.014, -9.931], [0.074, 5.727, -9.91], [3.924, 5.719, -9.904], [7.995, 0.328, -9.652], [2.031, 8.443, -8.044], [6.002, 2.822, -8.014], [5.975, 8.505, -7.986], [2.013, 2.842, -7.958], [4.0, 9.933, -8.04], [0.003, 9.904, -8.035], [8.004, 4.218, -8.01], [4.01, 4.222, -8.002], [6.004, 7.075, -6.004], [6.004, 1.415, -6.004], [2.001, 7.075, -6.004], [2.001, 1.415, -6.004], [0.0, 0.0, -6.004], [0.0, 5.66, -6.004], [4.002, 0.0, -6.004], [4.002, 5.66, -6.004], [0.0, 9.905, -4.002], [0.0, 4.245, -4.002], [4.002, 9.905, -4.002], [4.002, 4.245, -4.002], [2.001, 2.83, -4.002], [2.001, 8.49, -4.002], [6.004, 2.83, -4.002], [6.004, 8.49, -4.002], [2.001, 1.415, -2.001], [2.001, 7.075, -2.001], [6.004, 1.415, -2.001], [6.004, 7.075, -2.001], [4.002, 5.66, -2.001], [4.002, 0.0, -2.001], [0.0, 5.66, -2.001], [0.0, 0.0, -2.001], [4.002, 4.245, 0.0], [4.002, 9.905, 0.0], [0.0, 4.245, 0.0], [0.0, 9.905, 0.0], [6.004, 8.49, 0.0], [6.004, 2.83, 0.0], [2.001, 8.49, 0.0], [2.001, 2.83, 0.0], [6.004, 7.075, 2.001], [6.004, 1.415, 2.001], [2.001, 7.075, 2.001], [2.001, 1.415, 2.001], [0.0, 0.0, 2.001], [0.0, 5.66, 2.001], [4.002, 0.0, 2.001], [4.002, 5.66, 2.001], [0.0, 9.905, 4.002], [0.0, 4.245, 4.002], [4.002, 9.905, 4.002], [4.002, 4.245, 4.002], [2.001, 2.83, 4.002], [2.001, 8.49, 4.002], [6.004, 2.83, 4.002], [6.004, 8.49, 4.002], [2.001, 1.415, 6.004], [2.001, 7.075, 6.004], [6.004, 1.415, 6.004], [6.004, 7.075, 6.004], [4.002, 5.66, 6.004], [4.002, 0.0, 6.004], [0.0, 5.66, 6.004], [0.0, 0.0, 6.004], [8.0, 4.225, 8.0], [3.998, 4.225, 8.0], [3.998, 9.894, 8.007], [8.0, 9.894, 8.007], [5.998, 2.806, 8.057], [1.996, 2.806, 8.057], [1.995, 8.468, 8.059], [5.997, 8.468, 8.059], [7.994, 6.056, 9.507], [3.991, 6.056, 9.507], [3.997, 0.388, 9.54], [-0.006, 0.388, 9.54], [5.999, 1.511, 10.158], [1.996, 1.511, 10.158], [5.993, 7.16, 10.14], [1.991, 7.16, 10.14], [4.033, 3.781, 13.703], [0.031, 3.781, 13.703], [4.032, 0.007, 13.894], [0.03, 0.007, 13.894], [4.033, 7.544, 13.915], [0.03, 7.544, 13.915], [2.032, 1.883, 15.169], [6.034, 1.883, 15.169], [6.032, 5.667, 15.175], [2.03, 5.667, 15.175], [6.033, 9.434, 15.176], [2.031, 9.434, 15.176], [0.03, 3.775, 16.077], [4.032, 3.775, 16.077], [6.036, -0.013, 17.287], [2.034, -0.013, 17.287], [6.034, 7.568, 17.292], [2.032, 7.568, 17.292], [0.028, 9.436, 17.29], [4.031, 9.436, 17.291], [0.031, 1.795, 17.307], [4.034, 1.795, 17.307], [4.03, 5.753, 17.311], [0.028, 5.753, 17.311], [6.035, 3.774, 17.372], [2.033, 3.774, 17.372], [0.028, 7.546, 19.493], [0.029, 3.774, 19.513], [0.029, 0.007, 19.491], [4.03, 7.545, 19.494], [4.032, 3.774, 19.513], [4.031, 0.007, 19.492], [6.034, 5.662, 20.262], [6.035, 1.889, 20.261], [6.033, 9.438, 20.239], [2.031, 5.662, 20.262], [2.032, 1.888, 20.261], [2.032, 9.438, 20.24], [0.034, 5.666, 21.952], [0.034, 1.891, 21.953], [0.034, 9.442, 21.93], [4.037, 5.669, 21.951], [4.037, 1.888, 21.951], [4.036, 9.442, 21.936], [6.036, 3.774, 22.665], [6.04, -0.001, 22.658], [6.04, 7.563, 22.652], [2.037, 3.775, 22.66], [2.033, -0.002, 22.66], [2.032, 7.563, 22.654], [0.033, 3.773, 24.838], [0.031, -0.004, 24.834], [0.034, 7.57, 24.824], [4.037, 3.775, 24.83], [4.038, -0.007, 24.827], [4.034, 7.575, 24.814], [6.038, 5.669, 24.844], [6.039, 1.89, 24.864], [6.046, 9.444, 24.868], [2.036, 5.664, 24.842], [2.037, 1.892, 24.86], [2.029, 9.443, 24.872]]}, "structure_relaxed_in_r2scan": {"lattice_angstrom": [[8.005, 0.0, 0.0], [0.0, 11.32, 0.0], [-2.01, 2.48, 44.938]], "species": ["Zr", "Zr", "Zr", "Zr", "Zr", "Zr", "Ge", "Ge", "Ge", "Ge", "Ge", "Ge", "Ge", "Ge", "Ge", "Ge", "Ge", "Zr", "Zr", "Zr", "Zr", "Zr", "Zr", "Te", "Ge", "Te", "Be", "Te", "Te", "Te", "Be", "Be", "Te", "Te", "Be", "Te", "Te", "Be", "Be", "Be", "Be", "Be", "Be", "Be", "Te", "Te", "Te", "Te", "Te", "Te", "Te", "Te", "Be", "Be", "Be", "Be", "Te", "Te", "Te", "Te", "Be", "Be", "Be", "Be", "Te", "Te", "Te", "Te", "Be", "Be", "Be", "Be", "Te", "Te", "Te", "Te", "Be", "Be", "Be", "Be", "Te", "Te", "Te", "Te", "Be", "Be", "Be", "Be", "Te", "Te", "Te", "Te", "Be", "Be", "Be", "Be", "Te", "Te", "Te", "Te", "Be", "Be", "Be", "Be", "Te", "Te", "Te", "Te", "Be", "Be", "Be", "Be", "Be", "Be", "Be", "Be", "Te", "Te", "Te", "Te", "Te", "Te", "Te", "Te", "Te", "Te", "Zr", "Zr", "Zr", "Zr", "Zr", "Zr", "Be", "Be", "Ge", "Ge", "Ge", "Ge", "Ge", "Ge", "Ge", "Ge", "Ge", "Ge", "Ge", "Ge", "Zr", "Zr", "Zr", "Zr", "Zr", "Zr", "Ge", "Ge", "Ge", "Ge", "Ge", "Ge", "Ge", "Ge", "Ge", "Ge", "Ge", "Ge", "Zr", "Zr", "Zr", "Zr", "Zr", "Zr", "Ge", "Ge", "Ge", "Ge", "Ge", "Ge", "Ge", "Ge", "Ge", "Ge", "Ge", "Ge"], "cartesian_positions_angstrom": [[6.041, 3.243, -17.984], [6.027, 10.707, -18.008], [2.032, 3.254, -17.985], [2.035, 10.633, -17.974], [6.046, 6.941, -17.92], [2.029, 6.974, -17.888], [4.057, 5.062, -17.192], [8.022, 5.083, -17.198], [0.295, 1.304, -17.049], [4.138, 8.849, -17.044], [3.743, 1.276, -17.022], [7.961, 8.832, -17.053], [6.017, 1.299, -16.015], [1.977, 4.979, -15.436], [6.027, 5.102, -15.328], [2.028, 8.88, -15.458], [5.96, 8.776, -14.729], [7.864, 10.798, -14.926], [7.912, 3.085, -14.956], [4.127, 3.092, -14.95], [3.988, 6.907, -14.984], [4.126, 10.8, -14.839], [-0.004, 6.957, -14.794], [1.989, 1.325, -13.738], [6.027, 1.184, -13.582], [0.081, 9.046, -12.551], [6.008, 3.031, -12.215], [3.975, 4.456, -12.169], [0.027, 4.48, -12.187], [3.928, 9.826, -12.019], [1.994, 2.964, -11.944], [5.899, 8.566, -11.796], [5.985, 1.506, -10.114], [2.006, 7.094, -10.027], [4.017, 11.299, -10.084], [2.034, 1.485, -9.979], [5.981, 7.024, -9.962], [0.056, 5.724, -9.935], [3.932, 5.699, -9.932], [7.994, 0.313, -9.667], [2.032, 8.442, -8.046], [6.004, 2.833, -8.002], [5.971, 8.498, -8.003], [2.007, 2.852, -7.956], [3.999, 9.932, -8.031], [0.001, 9.896, -8.032], [7.999, 4.235, -8.005], [4.009, 4.23, -7.996], [6.004, 7.075, -6.004], [6.004, 1.415, -6.004], [2.001, 7.075, -6.004], [2.001, 1.415, -6.004], [0.0, 0.0, -6.004], [0.0, 5.66, -6.004], [4.002, 0.0, -6.004], [4.002, 5.66, -6.004], [0.0, 9.905, -4.002], [0.0, 4.245, -4.002], [4.002, 9.905, -4.002], [4.002, 4.245, -4.002], [2.001, 2.83, -4.002], [2.001, 8.49, -4.002], [6.004, 2.83, -4.002], [6.004, 8.49, -4.002], [2.001, 1.415, -2.001], [2.001, 7.075, -2.001], [6.004, 1.415, -2.001], [6.004, 7.075, -2.001], [4.002, 5.66, -2.001], [4.002, 0.0, -2.001], [0.0, 5.66, -2.001], [0.0, 0.0, -2.001], [4.002, 4.245, 0.0], [4.002, 9.905, 0.0], [0.0, 4.245, 0.0], [0.0, 9.905, 0.0], [6.004, 8.49, 0.0], [6.004, 2.83, 0.0], [2.001, 8.49, 0.0], [2.001, 2.83, 0.0], [6.004, 7.075, 2.001], [6.004, 1.415, 2.001], [2.001, 7.075, 2.001], [2.001, 1.415, 2.001], [0.0, 0.0, 2.001], [0.0, 5.66, 2.001], [4.002, 0.0, 2.001], [4.002, 5.66, 2.001], [0.0, 9.905, 4.002], [0.0, 4.245, 4.002], [4.002, 9.905, 4.002], [4.002, 4.245, 4.002], [2.001, 2.83, 4.002], [2.001, 8.49, 4.002], [6.004, 2.83, 4.002], [6.004, 8.49, 4.002], [2.001, 1.415, 6.004], [2.001, 7.075, 6.004], [6.004, 1.415, 6.004], [6.004, 7.075, 6.004], [4.002, 5.66, 6.004], [4.002, 0.0, 6.004], [0.0, 5.66, 6.004], [0.0, 0.0, 6.004], [8.005, 4.223, 7.997], [4.002, 4.223, 7.997], [4.002, 9.892, 8.008], [8.005, 9.892, 8.007], [6.004, 2.802, 8.059], [2.001, 2.802, 8.059], [2.001, 8.466, 8.057], [6.004, 8.466, 8.057], [8.004, 6.041, 9.524], [4.002, 6.041, 9.524], [4.002, 0.373, 9.566], [0.0, 0.373, 9.566], [6.004, 1.515, 10.156], [2.001, 1.515, 10.157], [6.003, 7.161, 10.144], [2.001, 7.161, 10.144], [4.032, 3.777, 13.737], [0.03, 3.779, 13.732], [4.031, -0.002, 13.874], [0.028, -0.001, 13.876], [4.03, 7.541, 13.901], [0.028, 7.54, 13.902], [2.029, 1.858, 15.197], [6.033, 1.857, 15.198], [6.032, 5.689, 15.209], [2.029, 5.689, 15.208], [6.032, 9.431, 15.191], [2.029, 9.432, 15.192], [0.028, 3.776, 16.151], [4.03, 3.774, 16.159], [6.032, -0.026, 17.288], [2.031, -0.025, 17.288], [6.032, 7.576, 17.294], [2.029, 7.576, 17.294], [0.028, 9.436, 17.282], [4.032, 9.434, 17.276], [0.031, 1.769, 17.315], [4.032, 1.765, 17.313], [4.032, 5.782, 17.322], [0.031, 5.775, 17.324], [6.034, 3.769, 17.366], [2.027, 3.769, 17.367], [0.027, 7.556, 19.469], [0.031, 3.772, 19.466], [0.027, -0.007, 19.467], [4.031, 7.556, 19.468], [4.028, 3.773, 19.461], [4.032, -0.007, 19.463], [6.031, 5.659, 20.228], [6.034, 1.886, 20.227], [6.034, 9.434, 20.16], [2.031, 5.663, 20.229], [2.03, 1.883, 20.23], [2.03, 9.435, 20.159], [0.03, 5.668, 21.976], [0.03, 1.884, 21.982], [0.03, 9.435, 21.928], [4.033, 5.669, 21.971], [4.032, 1.883, 21.97], [4.033, 9.435, 21.918], [6.033, 3.774, 22.643], [6.036, -0.0, 22.644], [6.038, 7.553, 22.646], [2.034, 3.774, 22.643], [2.029, -0.002, 22.646], [2.032, 7.554, 22.653], [0.029, 3.779, 24.812], [0.032, 0.003, 24.813], [0.027, 7.55, 24.81], [4.032, 3.758, 24.82], [4.035, -0.013, 24.792], [4.039, 7.589, 24.793], [6.024, 5.67, 24.824], [6.034, 1.871, 24.824], [6.053, 9.445, 24.848], [2.042, 5.668, 24.824], [2.03, 1.877, 24.821], [2.019, 9.441, 24.852]]}}, {"contact_face": "(110)", "contact_strains_percent": [1.9, 0.0], "area_angstrom2": 90.6, "formula": "Be50Ge38Te58Zr24", "electron_barrier_eV": 1.69, "hole_barrier_eV": 0.72, "interface_energy_J_per_m2": 0.56, "rough_electron_barriers_at_the_semiconductors_upper_and_lower_faces_from_the_field_in_its_middle_eV": [1.77, 1.61], "k_mesh": [4, 2, 1], "largest_force_eV_per_angstrom": 0.108, "relaxation_settled": true, "thickest_mixed_layer_angstrom": 1.6, "contact_atoms": 62, "contact_atoms_over_3.6_angstrom_from_the_semiconductors": 42, "structure_from_the_learned_potential": {"lattice_angstrom": [[8.005, 0.0, 0.0], [0.0, 11.32, 0.0], [1.615, -1.026, 41.602]], "species": ["Ge", "Ge", "Ge", "Ge", "Ge", "Ge", "Ge", "Ge", "Ge", "Zr", "Zr", "Zr", "Zr", "Zr", "Zr", "Ge", "Te", "Te", "Te", "Te", "Te", "Be", "Ge", "Te", "Te", "Te", "Te", "Be", "Be", "Be", "Be", "Te", "Te", "Be", "Be", "Te", "Te", "Be", "Be", "Be", "Be", "Be", "Be", "Te", "Te", "Te", "Te", "Te", "Te", "Te", "Te", "Be", "Be", "Be", "Be", "Te", "Te", "Te", "Te", "Be", "Be", "Be", "Be", "Te", "Te", "Te", "Te", "Be", "Be", "Be", "Be", "Te", "Te", "Te", "Te", "Be", "Be", "Be", "Be", "Te", "Te", "Te", "Te", "Be", "Be", "Be", "Be", "Te", "Te", "Te", "Te", "Be", "Be", "Be", "Be", "Te", "Te", "Te", "Te", "Be", "Be", "Be", "Be", "Te", "Te", "Te", "Be", "Te", "Be", "Be", "Be", "Be", "Be", "Be", "Te", "Be", "Te", "Te", "Te", "Te", "Te", "Be", "Te", "Te", "Te", "Zr", "Zr", "Zr", "Zr", "Zr", "Zr", "Ge", "Ge", "Ge", "Ge", "Ge", "Ge", "Ge", "Ge", "Ge", "Ge", "Ge", "Ge", "Zr", "Zr", "Zr", "Zr", "Zr", "Zr", "Ge", "Ge", "Ge", "Ge", "Ge", "Ge", "Ge", "Ge", "Ge", "Ge", "Ge", "Ge", "Zr", "Zr", "Zr", "Zr", "Zr", "Zr", "Ge", "Ge", "Ge"], "cartesian_positions_angstrom": [[5.837, 3.488, -18.847], [5.828, 11.013, -18.833], [5.85, 7.26, -18.826], [4.127, 5.379, -18.425], [4.138, 1.602, -18.398], [4.125, 9.127, -18.363], [1.151, 11.057, -17.786], [1.152, 3.527, -17.707], [1.179, 7.153, -17.652], [7.058, 1.589, -17.221], [7.018, 5.375, -17.178], [7.058, 9.127, -17.158], [3.736, 3.532, -16.516], [3.754, 11.041, -16.472], [3.772, 7.191, -16.412], [1.699, 5.369, -15.711], [1.703, 9.182, -15.491], [1.849, 1.654, -15.347], [6.236, 11.066, -15.117], [6.235, 3.403, -15.077], [6.33, 7.261, -14.912], [7.788, 5.315, -14.4], [2.622, 7.165, -13.902], [3.998, 9.915, -12.147], [3.956, 4.42, -12.128], [0.087, 9.885, -12.084], [0.001, 4.378, -12.048], [2.052, 8.406, -11.956], [5.939, 3.21, -11.61], [6.037, 8.825, -11.619], [2.034, 3.171, -11.596], [6.004, 1.398, -10.072], [2.005, 1.4, -10.036], [3.998, 11.263, -10.11], [0.018, 11.256, -10.096], [5.992, 7.072, -9.985], [2.021, 7.081, -9.939], [3.981, 5.658, -9.982], [0.02, 5.744, -9.958], [6.007, 2.803, -8.013], [2.008, 2.819, -7.999], [6.001, 8.507, -7.987], [2.003, 8.52, -7.978], [4.006, 9.932, -8.022], [8.003, 9.926, -8.01], [8.006, 4.233, -8.018], [4.014, 4.223, -8.001], [6.004, 7.075, -6.004], [6.004, 1.415, -6.004], [2.001, 7.075, -6.004], [2.001, 1.415, -6.004], [0.0, 0.0, -6.004], [0.0, 5.66, -6.004], [4.002, 0.0, -6.004], [4.002, 5.66, -6.004], [0.0, 9.905, -4.002], [0.0, 4.245, -4.002], [4.002, 9.905, -4.002], [4.002, 4.245, -4.002], [2.001, 2.83, -4.002], [2.001, 8.49, -4.002], [6.004, 2.83, -4.002], [6.004, 8.49, -4.002], [2.001, 1.415, -2.001], [2.001, 7.075, -2.001], [6.004, 1.415, -2.001], [6.004, 7.075, -2.001], [4.002, 5.66, -2.001], [4.002, 0.0, -2.001], [0.0, 5.66, -2.001], [0.0, 0.0, -2.001], [4.002, 4.245, 0.0], [4.002, 9.905, 0.0], [0.0, 4.245, 0.0], [0.0, 9.905, 0.0], [6.004, 8.49, 0.0], [6.004, 2.83, 0.0], [2.001, 8.49, 0.0], [2.001, 2.83, 0.0], [6.004, 7.075, 2.001], [6.004, 1.415, 2.001], [2.001, 7.075, 2.001], [2.001, 1.415, 2.001], [0.0, 0.0, 2.001], [0.0, 5.66, 2.001], [4.002, 0.0, 2.001], [4.002, 5.66, 2.001], [0.0, 9.905, 4.002], [0.0, 4.245, 4.002], [4.002, 9.905, 4.002], [4.002, 4.245, 4.002], [2.001, 2.83, 4.002], [2.001, 8.49, 4.002], [6.004, 2.83, 4.002], [6.004, 8.49, 4.002], [2.001, 1.415, 6.004], [2.001, 7.075, 6.004], [6.004, 1.415, 6.004], [6.004, 7.075, 6.004], [4.002, 5.66, 6.004], [4.002, 0.0, 6.004], [0.0, 5.66, 6.004], [0.0, 0.0, 6.004], [4.012, 9.872, 7.894], [4.0, 4.207, 7.993], [7.977, 9.882, 7.995], [1.999, 8.567, 7.908], [0.015, 4.296, 8.124], [5.982, 8.472, 8.013], [1.983, 2.79, 8.045], [6.031, 2.837, 8.073], [3.979, 11.384, 9.724], [3.946, 5.656, 9.901], [0.025, 11.325, 9.952], [2.08, 7.231, 9.919], [7.998, 5.952, 9.985], [2.017, 1.378, 10.006], [5.976, 1.358, 10.078], [5.888, 7.142, 10.103], [4.161, 10.079, 11.842], [3.516, 4.458, 12.078], [2.65, 8.143, 12.118], [0.069, 9.995, 12.18], [8.009, 6.075, 12.558], [8.039, 2.533, 12.687], [5.972, 8.124, 13.239], [5.98, 0.576, 13.4], [5.918, 4.302, 13.616], [2.642, 2.522, 14.256], [2.544, 9.913, 14.24], [2.606, 6.261, 14.253], [0.537, 0.558, 14.727], [0.441, 8.126, 14.773], [0.558, 4.325, 14.867], [5.631, 9.975, 15.334], [5.566, 6.287, 15.363], [5.554, 2.408, 15.437], [3.855, 0.522, 15.742], [3.867, 4.361, 15.849], [3.873, 8.142, 15.81], [0.953, 2.401, 16.555], [0.915, 6.298, 16.541], [0.894, 9.977, 16.544], [6.792, 4.355, 17.069], [6.741, 8.114, 17.113], [6.785, 0.547, 17.075], [3.55, 6.237, 17.869], [3.552, 10.008, 17.858], [3.559, 2.437, 17.851], [1.403, 4.344, 18.386], [1.402, 8.128, 18.406], [1.412, 0.55, 18.407], [6.466, 6.223, 19.116], [6.47, 10.003, 19.117], [6.48, 2.457, 19.092], [4.77, 4.338, 19.516], [4.764, 8.117, 19.525], [4.778, 0.569, 19.512], [1.876, 6.223, 20.23], [1.881, 9.988, 20.251], [1.874, 2.468, 20.204], [7.729, 4.345, 20.735], [7.723, 8.108, 20.749], [7.728, 0.571, 20.738], [4.48, 6.236, 21.557], [4.498, 9.996, 21.547], [4.487, 2.457, 21.539], [2.341, 4.341, 22.083], [2.343, 8.114, 22.111], [2.354, 0.587, 22.079]]}, "structure_relaxed_in_r2scan": {"lattice_angstrom": [[8.005, 0.0, 0.0], [0.0, 11.32, 0.0], [1.619, -1.04, 41.632]], "species": ["Ge", "Ge", "Ge", "Ge", "Ge", "Ge", "Ge", "Ge", "Ge", "Zr", "Zr", "Zr", "Zr", "Zr", "Zr", "Ge", "Te", "Te", "Te", "Te", "Te", "Be", "Ge", "Te", "Te", "Te", "Te", "Be", "Be", "Be", "Be", "Te", "Te", "Be", "Be", "Te", "Te", "Be", "Be", "Be", "Be", "Be", "Be", "Te", "Te", "Te", "Te", "Te", "Te", "Te", "Te", "Be", "Be", "Be", "Be", "Te", "Te", "Te", "Te", "Be", "Be", "Be", "Be", "Te", "Te", "Te", "Te", "Be", "Be", "Be", "Be", "Te", "Te", "Te", "Te", "Be", "Be", "Be", "Be", "Te", "Te", "Te", "Te", "Be", "Be", "Be", "Be", "Te", "Te", "Te", "Te", "Be", "Be", "Be", "Be", "Te", "Te", "Te", "Te", "Be", "Be", "Be", "Be", "Te", "Te", "Te", "Be", "Te", "Be", "Be", "Be", "Be", "Be", "Be", "Te", "Be", "Te", "Te", "Te", "Te", "Te", "Be", "Te", "Te", "Te", "Zr", "Zr", "Zr", "Zr", "Zr", "Zr", "Ge", "Ge", "Ge", "Ge", "Ge", "Ge", "Ge", "Ge", "Ge", "Ge", "Ge", "Ge", "Zr", "Zr", "Zr", "Zr", "Zr", "Zr", "Ge", "Ge", "Ge", "Ge", "Ge", "Ge", "Ge", "Ge", "Ge", "Ge", "Ge", "Ge", "Zr", "Zr", "Zr", "Zr", "Zr", "Zr", "Ge", "Ge", "Ge"], "cartesian_positions_angstrom": [[5.841, 3.504, -18.878], [5.852, 11.015, -18.868], [5.888, 7.264, -18.856], [4.132, 5.422, -18.448], [4.146, 1.617, -18.469], [4.143, 9.117, -18.407], [1.122, 11.064, -17.792], [1.132, 3.535, -17.718], [1.178, 7.168, -17.635], [7.016, 1.597, -17.23], [6.992, 5.378, -17.182], [7.033, 9.14, -17.168], [3.753, 3.527, -16.616], [3.761, 11.067, -16.586], [3.772, 7.224, -16.406], [1.719, 5.357, -15.7], [1.712, 9.244, -15.485], [1.873, 1.691, -15.386], [6.174, 11.066, -15.114], [6.189, 3.415, -15.077], [6.337, 7.256, -14.905], [7.814, 5.31, -14.423], [2.616, 7.19, -13.926], [3.989, 9.925, -12.102], [3.972, 4.406, -12.099], [0.078, 9.898, -12.064], [0.006, 4.372, -12.06], [2.034, 8.423, -11.965], [5.954, 3.185, -11.611], [6.029, 8.827, -11.614], [2.038, 3.174, -11.581], [6.006, 1.392, -10.05], [2.002, 1.4, -10.018], [3.995, 11.266, -10.083], [0.018, 11.261, -10.078], [5.998, 7.068, -9.983], [2.022, 7.08, -9.951], [3.983, 5.657, -9.975], [0.027, 5.728, -9.964], [6.005, 2.808, -8.01], [2.007, 2.821, -7.996], [6.005, 8.506, -7.987], [2.005, 8.512, -7.986], [4.006, 9.928, -8.01], [8.006, 9.925, -8.006], [8.005, 4.235, -8.016], [4.011, 4.228, -7.994], [6.004, 7.075, -6.004], [6.004, 1.415, -6.004], [2.001, 7.075, -6.004], [2.001, 1.415, -6.004], [0.0, 0.0, -6.004], [0.0, 5.66, -6.004], [4.002, 0.0, -6.004], [4.002, 5.66, -6.004], [0.0, 9.905, -4.002], [0.0, 4.245, -4.002], [4.002, 9.905, -4.002], [4.002, 4.245, -4.002], [2.001, 2.83, -4.002], [2.001, 8.49, -4.002], [6.004, 2.83, -4.002], [6.004, 8.49, -4.002], [2.001, 1.415, -2.001], [2.001, 7.075, -2.001], [6.004, 1.415, -2.001], [6.004, 7.075, -2.001], [4.002, 5.66, -2.001], [4.002, 0.0, -2.001], [0.0, 5.66, -2.001], [0.0, 0.0, -2.001], [4.002, 4.245, 0.0], [4.002, 9.905, 0.0], [0.0, 4.245, 0.0], [0.0, 9.905, 0.0], [6.004, 8.49, 0.0], [6.004, 2.83, 0.0], [2.001, 8.49, 0.0], [2.001, 2.83, 0.0], [6.004, 7.075, 2.001], [6.004, 1.415, 2.001], [2.001, 7.075, 2.001], [2.001, 1.415, 2.001], [0.0, 0.0, 2.001], [0.0, 5.66, 2.001], [4.002, 0.0, 2.001], [4.002, 5.66, 2.001], [0.0, 9.905, 4.002], [0.0, 4.245, 4.002], [4.002, 9.905, 4.002], [4.002, 4.245, 4.002], [2.001, 2.83, 4.002], [2.001, 8.49, 4.002], [6.004, 2.83, 4.002], [6.004, 8.49, 4.002], [2.001, 1.415, 6.004], [2.001, 7.075, 6.004], [6.004, 1.415, 6.004], [6.004, 7.075, 6.004], [4.002, 5.66, 6.004], [4.002, 0.0, 6.004], [0.0, 5.66, 6.004], [0.0, 0.0, 6.004], [4.008, 9.892, 7.911], [3.999, 4.215, 7.995], [7.974, 9.883, 7.968], [1.995, 8.57, 7.902], [0.01, 4.289, 8.108], [5.973, 8.48, 8.003], [1.991, 2.794, 8.042], [6.03, 2.833, 8.057], [4.015, 11.393, 9.768], [3.942, 5.676, 9.9], [0.041, 11.313, 9.922], [2.05, 7.218, 9.906], [7.969, 5.944, 9.957], [2.034, 1.379, 9.993], [6.012, 1.381, 10.043], [5.87, 7.146, 10.083], [4.212, 10.104, 11.87], [3.548, 4.438, 12.068], [2.316, 8.308, 12.076], [0.14, 9.925, 12.06], [8.005, 6.064, 12.563], [8.031, 2.52, 12.702], [6.027, 8.134, 13.301], [6.064, 0.541, 13.461], [5.901, 4.301, 13.641], [2.644, 2.526, 14.292], [2.562, 9.881, 14.247], [2.601, 6.26, 14.27], [0.553, 0.511, 14.77], [0.431, 8.16, 14.796], [0.567, 4.328, 14.883], [5.65, 9.965, 15.391], [5.59, 6.284, 15.388], [5.569, 2.387, 15.446], [3.857, 0.515, 15.757], [3.877, 4.368, 15.872], [3.869, 8.121, 15.826], [0.947, 2.389, 16.561], [0.917, 6.293, 16.56], [0.905, 9.971, 16.586], [6.78, 4.339, 17.081], [6.762, 8.103, 17.143], [6.796, 0.551, 17.099], [3.558, 6.238, 17.881], [3.549, 9.994, 17.864], [3.566, 2.428, 17.842], [1.403, 4.34, 18.397], [1.408, 8.118, 18.435], [1.418, 0.556, 18.423], [6.466, 6.214, 19.138], [6.473, 9.998, 19.142], [6.479, 2.45, 19.115], [4.764, 4.329, 19.524], [4.783, 8.116, 19.543], [4.791, 0.56, 19.524], [1.889, 6.22, 20.244], [1.899, 9.979, 20.259], [1.881, 2.461, 20.22], [7.746, 4.34, 20.744], [7.747, 8.098, 20.779], [7.752, 0.564, 20.754], [4.497, 6.222, 21.565], [4.503, 9.985, 21.572], [4.478, 2.462, 21.571], [2.345, 4.347, 22.106], [2.354, 8.094, 22.133], [2.354, 0.576, 22.097]]}}, {"contact_face": "(010)", "contact_strains_percent": [5.0, 0.0], "area_angstrom2": 90.6, "formula": "Be54Ge60Te58Zr36", "electron_barrier_eV": 1.72, "hole_barrier_eV": 0.69, "interface_energy_J_per_m2": 0.66, "k_mesh": [4, 2, 1], "largest_force_eV_per_angstrom": 0.107, "relaxation_settled": true, "thickest_mixed_layer_angstrom": 0.0, "contact_atoms": 96, "contact_atoms_over_3.6_angstrom_from_the_semiconductors": 74, "structure_from_the_learned_potential": {"lattice_angstrom": [[8.005, 0.0, 0.0], [0.0, 11.32, 0.0], [2.0, -0.928, 49.264]], "species": ["Zr", "Zr", "Zr", "Zr", "Zr", "Zr", "Ge", "Ge", "Ge", "Ge", "Ge", "Ge", "Ge", "Ge", "Ge", "Ge", "Ge", "Zr", "Zr", "Zr", "Zr", "Ge", "Zr", "Zr", "Te", "Be", "Te", "Te", "Te", "Te", "Be", "Be", "Te", "Te", "Be", "Be", "Te", "Te", "Be", "Be", "Be", "Te", "Te", "Be", "Te", "Te", "Be", "Be", "Be", "Be", "Be", "Be", "Te", "Te", "Te", "Te", "Te", "Te", "Te", "Te", "Be", "Be", "Be", "Be", "Te", "Te", "Te", "Te", "Be", "Be", "Be", "Be", "Te", "Te", "Te", "Te", "Be", "Be", "Be", "Be", "Te", "Te", "Te", "Te", "Be", "Be", "Be", "Be", "Te", "Te", "Te", "Te", "Be", "Be", "Be", "Be", "Te", "Te", "Te", "Te", "Be", "Be", "Be", "Be", "Te", "Te", "Te", "Te", "Be", "Be", "Be", "Be", "Te", "Te", "Te", "Te", "Be", "Be", "Be", "Be", "Be", "Be", "Be", "Be", "Te", "Te", "Te", "Te", "Be", "Be", "Te", "Te", "Te", "Te", "Be", "Te", "Zr", "Zr", "Ge", "Zr", "Zr", "Zr", "Zr", "Ge", "Ge", "Ge", "Ge", "Ge", "Ge", "Ge", "Ge", "Ge", "Ge", "Ge", "Zr", "Zr", "Zr", "Zr", "Zr", "Zr", "Ge", "Ge", "Ge", "Ge", "Ge", "Ge", "Ge", "Ge", "Ge", "Ge", "Ge", "Ge", "Zr", "Zr", "Zr", "Zr", "Zr", "Zr", "Ge", "Ge", "Ge", "Ge", "Ge", "Ge", "Ge", "Ge", "Ge", "Ge", "Ge", "Ge", "Zr", "Zr", "Zr", "Zr", "Zr", "Zr", "Ge", "Ge", "Ge", "Ge", "Ge", "Ge", "Ge", "Ge", "Ge", "Ge", "Ge", "Ge"], "cartesian_positions_angstrom": [[2.009, 10.285, -19.779], [6.002, 10.283, -19.779], [6.052, 6.504, -19.685], [1.957, 6.506, -19.684], [6.069, 2.764, -19.681], [1.941, 2.762, -19.682], [4.007, 1.0, -19.119], [4.007, 8.255, -19.073], [4.004, 4.637, -18.924], [0.003, 4.661, -18.913], [0.004, 0.693, -18.843], [0.004, 8.527, -18.807], [4.007, 10.288, -17.723], [8.011, 2.722, -17.306], [8.012, 6.531, -17.162], [4.007, 2.792, -17.129], [4.01, 6.428, -17.057], [2.069, 0.8, -16.788], [5.945, 0.802, -16.786], [2.08, 8.409, -16.762], [5.937, 8.408, -16.759], [8.01, 10.258, -16.539], [1.97, 4.629, -16.376], [6.051, 4.629, -16.377], [4.018, 10.252, -15.094], [8.01, 3.228, -15.014], [2.072, 2.312, -14.308], [5.939, 2.316, -14.31], [6.038, 6.912, -14.17], [1.975, 6.912, -14.171], [0.005, 5.429, -14.126], [4.008, 5.542, -14.12], [8.009, 9.908, -12.245], [4.008, 9.8, -11.954], [2.024, 2.971, -11.916], [5.989, 2.972, -11.916], [4.007, 4.379, -11.926], [8.01, 4.335, -11.912], [1.939, 8.544, -11.845], [6.074, 8.543, -11.846], [8.008, 11.245, -10.157], [1.999, 1.386, -10.081], [6.013, 1.385, -10.081], [4.006, 11.309, -10.026], [1.986, 7.084, -9.941], [6.025, 7.083, -9.941], [4.005, 5.728, -9.922], [8.008, 5.696, -9.904], [2.002, 2.794, -8.032], [6.006, 2.794, -8.032], [1.991, 8.529, -7.972], [6.016, 8.529, -7.973], [8.007, 9.942, -8.037], [4.005, 4.222, -8.0], [4.004, 9.925, -7.996], [0.002, 4.211, -7.984], [6.004, 7.075, -6.004], [6.004, 1.415, -6.004], [2.001, 7.075, -6.004], [2.001, 1.415, -6.004], [0.0, 0.0, -6.004], [0.0, 5.66, -6.004], [4.002, 0.0, -6.004], [4.002, 5.66, -6.004], [0.0, 9.905, -4.002], [0.0, 4.245, -4.002], [4.002, 9.905, -4.002], [4.002, 4.245, -4.002], [2.001, 2.83, -4.002], [2.001, 8.49, -4.002], [6.004, 2.83, -4.002], [6.004, 8.49, -4.002], [2.001, 1.415, -2.001], [2.001, 7.075, -2.001], [6.004, 1.415, -2.001], [6.004, 7.075, -2.001], [4.002, 5.66, -2.001], [4.002, 0.0, -2.001], [0.0, 5.66, -2.001], [0.0, 0.0, -2.001], [4.002, 4.245, 0.0], [4.002, 9.905, 0.0], [0.0, 4.245, 0.0], [0.0, 9.905, 0.0], [6.004, 8.49, 0.0], [6.004, 2.83, 0.0], [2.001, 8.49, 0.0], [2.001, 2.83, 0.0], [6.004, 7.075, 2.001], [6.004, 1.415, 2.001], [2.001, 7.075, 2.001], [2.001, 1.415, 2.001], [0.0, 0.0, 2.001], [0.0, 5.66, 2.001], [4.002, 0.0, 2.001], [4.002, 5.66, 2.001], [0.0, 9.905, 4.002], [0.0, 4.245, 4.002], [4.002, 9.905, 4.002], [4.002, 4.245, 4.002], [2.001, 2.83, 4.002], [2.001, 8.49, 4.002], [6.004, 2.83, 4.002], [6.004, 8.49, 4.002], [2.001, 1.415, 6.004], [2.001, 7.075, 6.004], [6.004, 1.415, 6.004], [6.004, 7.075, 6.004], [4.002, 5.66, 6.004], [4.002, 0.0, 6.004], [0.0, 5.66, 6.004], [0.0, 0.0, 6.004], [7.985, 4.248, 7.974], [4.016, 4.248, 7.974], [7.996, 9.881, 8.056], [4.008, 9.88, 8.056], [1.997, 2.895, 7.941], [6.0, 2.872, 7.934], [1.998, 8.482, 8.015], [6.001, 8.403, 8.121], [7.933, 5.719, 9.875], [4.065, 5.72, 9.872], [0.011, 11.452, 9.91], [3.987, 11.451, 9.91], [1.997, 6.978, 9.956], [1.999, 1.531, 9.927], [6.002, 1.497, 9.922], [5.999, 7.094, 10.243], [2.001, 2.717, 12.098], [6.004, 2.595, 12.13], [4.031, 4.086, 12.163], [7.975, 4.087, 12.163], [0.06, 10.813, 12.308], [3.928, 10.814, 12.308], [5.997, 0.399, 13.023], [2.005, 7.427, 13.089], [7.956, 1.808, 14.38], [4.04, 1.809, 14.38], [5.998, 7.438, 14.531], [3.93, 9.305, 14.784], [0.063, 9.302, 14.786], [3.926, 5.586, 14.756], [0.07, 5.587, 14.758], [1.996, 11.298, 15.136], [1.997, 3.608, 15.071], [5.999, 3.714, 15.162], [5.999, 11.218, 15.31], [1.998, 7.467, 15.722], [6.004, 9.183, 16.833], [6.004, 5.72, 16.795], [6.004, 1.843, 16.909], [2.0, 1.818, 16.938], [2.001, 9.501, 17.118], [2.002, 5.438, 17.074], [7.938, 11.262, 17.682], [4.067, 11.263, 17.683], [7.956, 3.689, 17.684], [4.05, 3.688, 17.685], [3.992, 7.467, 17.786], [0.01, 7.466, 17.789], [6.001, 7.472, 19.909], [2.0, 7.471, 19.913], [6.002, 11.236, 19.866], [1.999, 11.259, 19.868], [6.002, 3.711, 19.864], [1.999, 3.686, 19.87], [4.014, 5.57, 19.894], [-0.011, 5.569, 19.894], [4.016, 9.372, 19.896], [-0.012, 9.373, 19.896], [4.013, 1.814, 19.866], [-0.01, 1.814, 19.865], [6.002, 5.578, 22.073], [2.0, 5.574, 22.059], [6.002, 9.37, 22.076], [2.0, 9.374, 22.057], [6.002, 1.815, 22.053], [2.0, 1.815, 22.045], [4.0, 7.474, 22.762], [0.002, 7.474, 22.762], [4.003, 11.256, 22.763], [-0.0, 11.256, 22.763], [4.002, 3.694, 22.76], [0.0, 3.694, 22.759], [4.005, 5.581, 24.505], [0.004, 5.581, 24.505], [4.007, 9.363, 24.505], [0.002, 9.363, 24.505], [4.006, 1.821, 24.51], [0.003, 1.821, 24.51], [2.004, 7.466, 25.192], [6.006, 7.463, 25.207], [2.004, 11.256, 25.192], [6.006, 11.26, 25.213], [2.004, 3.701, 25.213], [6.006, 3.701, 25.219], [3.994, 7.459, 27.369], [0.012, 7.458, 27.369], [3.992, 11.26, 27.369], [0.014, 11.26, 27.369], [3.992, 3.703, 27.396], [0.013, 3.703, 27.396], [2.005, 5.599, 27.398], [6.007, 5.575, 27.391], [2.005, 9.36, 27.355], [6.008, 9.359, 27.354], [2.005, 1.805, 27.397], [6.007, 1.83, 27.395]]}, "structure_relaxed_in_r2scan": {"lattice_angstrom": [[8.005, 0.0, 0.0], [0.0, 11.32, 0.0], [1.999, -0.938, 49.341]], "species": ["Zr", "Zr", "Zr", "Zr", "Zr", "Zr", "Ge", "Ge", "Ge", "Ge", "Ge", "Ge", "Ge", "Ge", "Ge", "Ge", "Ge", "Zr", "Zr", "Zr", "Zr", "Ge", "Zr", "Zr", "Te", "Be", "Te", "Te", "Te", "Te", "Be", "Be", "Te", "Te", "Be", "Be", "Te", "Te", "Be", "Be", "Be", "Te", "Te", "Be", "Te", "Te", "Be", "Be", "Be", "Be", "Be", "Be", "Te", "Te", "Te", "Te", "Te", "Te", "Te", "Te", "Be", "Be", "Be", "Be", "Te", "Te", "Te", "Te", "Be", "Be", "Be", "Be", "Te", "Te", "Te", "Te", "Be", "Be", "Be", "Be", "Te", "Te", "Te", "Te", "Be", "Be", "Be", "Be", "Te", "Te", "Te", "Te", "Be", "Be", "Be", "Be", "Te", "Te", "Te", "Te", "Be", "Be", "Be", "Be", "Te", "Te", "Te", "Te", "Be", "Be", "Be", "Be", "Te", "Te", "Te", "Te", "Be", "Be", "Be", "Be", "Be", "Be", "Be", "Be", "Te", "Te", "Te", "Te", "Be", "Be", "Te", "Te", "Te", "Te", "Be", "Te", "Zr", "Zr", "Ge", "Zr", "Zr", "Zr", "Zr", "Ge", "Ge", "Ge", "Ge", "Ge", "Ge", "Ge", "Ge", "Ge", "Ge", "Ge", "Zr", "Zr", "Zr", "Zr", "Zr", "Zr", "Ge", "Ge", "Ge", "Ge", "Ge", "Ge", "Ge", "Ge", "Ge", "Ge", "Ge", "Ge", "Zr", "Zr", "Zr", "Zr", "Zr", "Zr", "Ge", "Ge", "Ge", "Ge", "Ge", "Ge", "Ge", "Ge", "Ge", "Ge", "Ge", "Ge", "Zr", "Zr", "Zr", "Zr", "Zr", "Zr", "Ge", "Ge", "Ge", "Ge", "Ge", "Ge", "Ge", "Ge", "Ge", "Ge", "Ge", "Ge"], "cartesian_positions_angstrom": [[2.027, 10.29, -19.852], [5.987, 10.29, -19.85], [6.046, 6.516, -19.744], [1.966, 6.516, -19.745], [6.059, 2.765, -19.741], [1.954, 2.765, -19.741], [4.006, 0.967, -19.163], [4.006, 8.277, -19.091], [4.005, 4.654, -18.966], [0.004, 4.674, -18.937], [0.005, 0.706, -18.877], [0.005, 8.542, -18.83], [4.007, 10.295, -17.731], [8.01, 2.734, -17.329], [8.01, 6.524, -17.148], [4.007, 2.797, -17.144], [4.007, 6.444, -17.023], [2.075, 0.81, -16.779], [5.938, 0.809, -16.779], [2.073, 8.426, -16.748], [5.941, 8.426, -16.749], [8.009, 10.268, -16.506], [1.976, 4.635, -16.359], [6.038, 4.634, -16.359], [4.008, 10.277, -15.084], [8.01, 3.189, -15.034], [2.076, 2.332, -14.297], [5.94, 2.332, -14.297], [6.028, 6.912, -14.148], [1.986, 6.912, -14.148], [0.004, 5.417, -14.151], [4.007, 5.461, -14.133], [8.007, 9.909, -12.215], [4.005, 9.781, -11.92], [2.017, 2.982, -11.901], [5.994, 2.982, -11.901], [4.006, 4.374, -11.904], [8.008, 4.342, -11.91], [1.939, 8.52, -11.868], [6.071, 8.519, -11.869], [8.007, 11.238, -10.143], [1.997, 1.382, -10.072], [6.012, 1.382, -10.072], [4.005, 11.299, -10.017], [1.984, 7.084, -9.933], [6.025, 7.084, -9.933], [4.005, 5.73, -9.915], [8.007, 5.698, -9.904], [2.002, 2.795, -8.032], [6.005, 2.795, -8.033], [1.992, 8.528, -7.974], [6.016, 8.528, -7.974], [8.006, 9.941, -8.026], [4.004, 4.223, -7.995], [4.004, 9.923, -7.986], [0.001, 4.211, -7.985], [6.004, 7.075, -6.004], [6.004, 1.415, -6.004], [2.001, 7.075, -6.004], [2.001, 1.415, -6.004], [0.0, 0.0, -6.004], [0.0, 5.66, -6.004], [4.002, 0.0, -6.004], [4.002, 5.66, -6.004], [0.0, 9.905, -4.002], [0.0, 4.245, -4.002], [4.002, 9.905, -4.002], [4.002, 4.245, -4.002], [2.001, 2.83, -4.002], [2.001, 8.49, -4.002], [6.004, 2.83, -4.002], [6.004, 8.49, -4.002], [2.001, 1.415, -2.001], [2.001, 7.075, -2.001], [6.004, 1.415, -2.001], [6.004, 7.075, -2.001], [4.002, 5.66, -2.001], [4.002, 0.0, -2.001], [0.0, 5.66, -2.001], [0.0, 0.0, -2.001], [4.002, 4.245, 0.0], [4.002, 9.905, 0.0], [0.0, 4.245, 0.0], [0.0, 9.905, 0.0], [6.004, 8.49, 0.0], [6.004, 2.83, 0.0], [2.001, 8.49, 0.0], [2.001, 2.83, 0.0], [6.004, 7.075, 2.001], [6.004, 1.415, 2.001], [2.001, 7.075, 2.001], [2.001, 1.415, 2.001], [0.0, 0.0, 2.001], [0.0, 5.66, 2.001], [4.002, 0.0, 2.001], [4.002, 5.66, 2.001], [0.0, 9.905, 4.002], [0.0, 4.245, 4.002], [4.002, 9.905, 4.002], [4.002, 4.245, 4.002], [2.001, 2.83, 4.002], [2.001, 8.49, 4.002], [6.004, 2.83, 4.002], [6.004, 8.49, 4.002], [2.001, 1.415, 6.004], [2.001, 7.075, 6.004], [6.004, 1.415, 6.004], [6.004, 7.075, 6.004], [4.002, 5.66, 6.004], [4.002, 0.0, 6.004], [0.0, 5.66, 6.004], [0.0, 0.0, 6.004], [7.986, 4.249, 7.962], [4.018, 4.249, 7.962], [7.994, 9.882, 8.044], [4.011, 9.881, 8.044], [2.0, 2.9, 7.936], [6.002, 2.876, 7.931], [2.0, 8.482, 8.007], [6.002, 8.404, 8.107], [7.938, 5.701, 9.884], [4.065, 5.701, 9.885], [0.011, 11.462, 9.889], [3.989, 11.462, 9.889], [1.999, 6.966, 9.917], [2.0, 1.532, 9.906], [6.002, 1.502, 9.913], [6.002, 7.096, 10.201], [2.0, 2.628, 12.133], [6.002, 2.588, 12.146], [4.021, 4.086, 12.136], [7.984, 4.085, 12.136], [0.066, 10.818, 12.286], [3.932, 10.818, 12.287], [6.002, 0.36, 13.02], [2.001, 7.451, 13.067], [7.974, 1.807, 14.346], [4.03, 1.807, 14.346], [6.003, 7.439, 14.467], [3.936, 9.3, 14.764], [0.066, 9.3, 14.764], [3.936, 5.603, 14.732], [0.065, 5.603, 14.731], [2.0, 11.287, 15.128], [2.0, 3.62, 15.008], [6.003, 3.699, 15.126], [6.003, 11.229, 15.312], [2.001, 7.471, 15.711], [6.003, 9.204, 16.86], [6.004, 5.716, 16.809], [6.004, 1.851, 16.915], [2.001, 1.827, 16.944], [2.001, 9.463, 17.144], [2.001, 5.454, 17.071], [7.953, 11.262, 17.715], [4.054, 11.262, 17.714], [7.968, 3.691, 17.714], [4.039, 3.692, 17.713], [3.984, 7.466, 17.821], [0.018, 7.466, 17.821], [6.004, 7.47, 19.92], [2.002, 7.469, 19.909], [6.004, 11.242, 19.873], [2.002, 11.259, 19.881], [6.004, 3.711, 19.865], [2.002, 3.691, 19.882], [4.021, 5.563, 19.913], [-0.018, 5.563, 19.914], [4.019, 9.383, 19.917], [-0.016, 9.383, 19.917], [4.001, 1.816, 19.877], [0.002, 1.816, 19.878], [6.004, 5.573, 22.093], [2.002, 5.575, 22.081], [6.004, 9.372, 22.094], [2.002, 9.375, 22.082], [6.004, 1.818, 22.067], [2.002, 1.815, 22.07], [4.002, 7.472, 22.764], [0.002, 7.472, 22.764], [4.004, 11.256, 22.761], [-0.001, 11.256, 22.761], [4.001, 3.696, 22.762], [0.002, 3.696, 22.762], [4.003, 5.58, 24.543], [0.002, 5.58, 24.543], [4.005, 9.364, 24.539], [0.001, 9.364, 24.539], [4.005, 1.819, 24.541], [0.001, 1.819, 24.541], [2.003, 7.462, 25.211], [6.005, 7.462, 25.221], [2.003, 11.261, 25.216], [6.005, 11.261, 25.228], [2.003, 3.7, 25.239], [6.005, 3.701, 25.236], [3.988, 7.451, 27.393], [0.019, 7.452, 27.394], [3.986, 11.271, 27.392], [0.02, 11.271, 27.392], [4.006, 3.702, 27.431], [-0.001, 3.702, 27.432], [2.003, 5.596, 27.442], [6.005, 5.577, 27.424], [2.003, 9.356, 27.389], [6.006, 9.357, 27.397], [2.003, 1.809, 27.437], [6.006, 1.824, 27.429]]}}, {"contact_face": "(021)", "contact_strains_percent": [-1.0, -5.8], "area_angstrom2": 90.6, "formula": "Be49Ge38Te58Zr24", "electron_barrier_eV": 1.96, "hole_barrier_eV": 0.45, "interface_energy_J_per_m2": 0.45, "k_mesh": [4, 4, 1], "largest_force_eV_per_angstrom": 0.048, "relaxation_settled": true, "thickest_mixed_layer_angstrom": 0.0, "contact_atoms": 62, "contact_atoms_over_3.6_angstrom_from_the_semiconductors": 40, "structure_from_the_learned_potential": {"lattice_angstrom": [[8.005, 5.66, 0.0], [-8.005, 5.66, 0.0], [0.126, 0.925, 40.826]], "species": ["Ge", "Ge", "Ge", "Ge", "Ge", "Ge", "Ge", "Ge", "Ge", "Zr", "Zr", "Zr", "Zr", "Zr", "Zr", "Ge", "Ge", "Te", "Te", "Te", "Te", "Be", "Te", "Be", "Te", "Te", "Te", "Te", "Be", "Be", "Be", "Be", "Be", "Be", "Te", "Be", "Te", "Te", "Te", "Te", "Te", "Te", "Te", "Be", "Be", "Be", "Be", "Te", "Te", "Te", "Te", "Be", "Be", "Be", "Be", "Te", "Te", "Te", "Te", "Be", "Be", "Be", "Be", "Te", "Te", "Te", "Te", "Be", "Be", "Be", "Be", "Te", "Te", "Te", "Te", "Be", "Be", "Be", "Be", "Te", "Te", "Te", "Te", "Be", "Be", "Be", "Be", "Te", "Te", "Te", "Te", "Be", "Be", "Be", "Be", "Te", "Te", "Te", "Te", "Be", "Be", "Be", "Be", "Be", "Be", "Te", "Te", "Be", "Te", "Be", "Te", "Be", "Be", "Be", "Te", "Te", "Be", "Te", "Te", "Te", "Te", "Te", "Te", "Te", "Zr", "Zr", "Zr", "Zr", "Zr", "Zr", "Ge", "Ge", "Ge", "Ge", "Ge", "Ge", "Ge", "Ge", "Ge", "Ge", "Ge", "Ge", "Zr", "Zr", "Zr", "Zr", "Zr", "Zr", "Ge", "Ge", "Ge", "Ge", "Ge", "Ge", "Ge", "Ge", "Ge", "Ge", "Ge", "Ge", "Zr", "Zr", "Zr", "Zr", "Zr", "Zr", "Ge", "Ge", "Ge"], "cartesian_positions_angstrom": [[-3.062, 2.531, -16.728], [4.812, 4.347, -16.655], [-3.121, 6.253, -16.645], [-0.743, 6.261, -15.935], [-0.717, 2.505, -15.911], [-0.913, 10.03, -15.735], [2.504, 6.272, -15.526], [2.538, 2.492, -15.478], [-5.383, 4.383, -15.331], [5.192, 6.308, -14.765], [-2.815, 8.123, -14.629], [-2.689, 4.362, -14.609], [0.705, 4.385, -14.597], [0.634, 0.542, -14.529], [0.606, 8.186, -14.52], [3.256, 7.986, -13.769], [-4.758, 6.321, -13.596], [-0.946, 6.257, -12.956], [-1.029, 2.377, -13.002], [3.937, 4.531, -12.674], [0.094, 10.02, -12.198], [2.064, 8.68, -11.887], [-3.918, 4.392, -11.816], [4.065, 5.567, -10.222], [1.994, 1.53, -10.108], [2.028, 7.048, -10.072], [6.022, 7.003, -10.02], [-2.057, 7.283, -9.96], [0.091, 11.371, -9.95], [-4.019, 5.881, -9.794], [-0.104, 6.047, -9.554], [2.01, 2.794, -8.062], [-2.029, 2.791, -8.04], [2.027, 8.478, -8.009], [3.98, 4.276, -8.076], [-2.009, 8.568, -7.933], [0.038, 9.902, -8.003], [-3.997, 4.24, -7.99], [-0.015, 4.226, -8.022], [2.001, 7.075, -6.004], [-2.001, 7.075, -6.004], [-2.001, 1.415, -6.004], [2.001, 1.415, -6.004], [-4.002, 5.66, -6.004], [-8.005, 5.66, -6.004], [0.0, 5.66, -6.004], [4.002, 5.66, -6.004], [-4.002, 4.245, -4.002], [0.0, 9.905, -4.002], [0.0, 4.245, -4.002], [4.002, 4.245, -4.002], [-2.001, 8.49, -4.002], [2.001, 2.83, -4.002], [2.001, 8.49, -4.002], [-2.001, 2.83, -4.002], [-2.001, 7.075, -2.001], [2.001, 1.415, -2.001], [2.001, 7.075, -2.001], [-2.001, 1.415, -2.001], [0.0, 0.0, -2.001], [4.002, 5.66, -2.001], [-4.002, 5.66, -2.001], [0.0, 5.66, -2.001], [0.0, 9.905, 0.0], [4.002, 4.245, 0.0], [-4.002, 4.245, 0.0], [0.0, 4.245, 0.0], [2.001, 2.83, 0.0], [-2.001, 2.83, 0.0], [-2.001, 8.49, 0.0], [2.001, 8.49, 0.0], [2.001, 1.415, 2.001], [-2.001, 1.415, 2.001], [-2.001, 7.075, 2.001], [2.001, 7.075, 2.001], [4.002, 5.66, 2.001], [0.0, 5.66, 2.001], [-8.005, 5.66, 2.001], [-4.002, 5.66, 2.001], [4.002, 4.245, 4.002], [0.0, 4.245, 4.002], [0.0, 9.905, 4.002], [-4.002, 4.245, 4.002], [-2.001, 2.83, 4.002], [2.001, 8.49, 4.002], [2.001, 2.83, 4.002], [-2.001, 8.49, 4.002], [-2.001, 1.415, 6.004], [2.001, 7.075, 6.004], [2.001, 1.415, 6.004], [-2.001, 7.075, 6.004], [0.0, 5.66, 6.004], [-4.002, 5.66, 6.004], [4.002, 5.66, 6.004], [0.0, 0.0, 6.004], [-3.992, 4.242, 7.992], [4.008, 4.24, 7.986], [-0.008, 4.249, 8.011], [-0.017, 9.928, 8.046], [1.988, 8.518, 7.978], [1.983, 2.846, 7.981], [-1.991, 8.487, 8.017], [-1.995, 2.81, 8.044], [-4.011, 5.715, 9.954], [3.998, 5.672, 9.98], [2.009, 7.092, 9.933], [-6.042, 7.053, 9.932], [0.034, 5.66, 10.036], [-1.969, 7.074, 10.02], [-0.028, 11.292, 10.146], [5.99, 7.099, 10.114], [1.998, 2.886, 11.796], [-2.058, 3.183, 11.868], [2.04, 8.568, 11.866], [3.994, 4.232, 11.922], [-4.102, 4.44, 11.996], [-2.012, 8.527, 11.987], [0.052, 4.316, 12.088], [0.043, 9.9, 12.225], [2.258, 7.012, 13.716], [2.048, 1.662, 14.011], [-2.208, 7.272, 14.234], [-2.33, 3.238, 14.582], [5.59, 5.361, 14.698], [0.453, 11.022, 15.678], [0.455, 3.389, 15.792], [0.391, 7.203, 15.806], [-4.059, 5.392, 15.765], [3.899, 3.335, 15.98], [3.864, 7.19, 16.103], [-1.398, 9.11, 16.743], [-1.387, 1.512, 16.758], [-1.42, 5.314, 16.77], [1.968, 9.168, 16.859], [1.941, 5.263, 16.935], [1.857, 1.503, 17.156], [-3.751, 7.142, 17.905], [-3.826, 3.507, 17.962], [4.14, 5.252, 18.034], [-0.614, 3.46, 18.383], [-0.594, 10.937, 18.384], [-0.612, 7.18, 18.415], [-5.905, 5.294, 19.154], [2.081, 7.216, 19.128], [2.085, 3.404, 19.169], [-2.478, 5.312, 19.505], [5.527, 7.19, 19.423], [-2.482, 9.062, 19.466], [0.232, 5.312, 20.186], [0.206, 1.515, 20.207], [0.218, 9.092, 20.192], [3.434, 5.32, 20.576], [-4.539, 7.179, 20.574], [-4.539, 3.412, 20.575], [5.748, 5.312, 21.494], [-2.251, 7.203, 21.526], [-2.224, 3.394, 21.491], [-6.985, 5.306, 21.873], [1.028, 7.224, 21.871], [1.018, 3.388, 21.877], [-4.299, 5.311, 22.642], [3.718, 7.205, 22.608], [3.716, 3.4, 22.587], [-0.852, 5.306, 22.857], [-0.862, 1.494, 22.916], [-0.867, 9.11, 22.904], [1.85, 5.272, 23.618], [1.86, 1.547, 23.706], [1.846, 9.076, 23.684]]}, "structure_relaxed_in_r2scan": {"lattice_angstrom": [[8.005, 5.66, 0.0], [-8.005, 5.66, 0.0], [0.101, 0.955, 40.838]], "species": ["Ge", "Ge", "Ge", "Ge", "Ge", "Ge", "Ge", "Ge", "Ge", "Zr", "Zr", "Zr", "Zr", "Zr", "Zr", "Ge", "Ge", "Te", "Te", "Te", "Te", "Be", "Te", "Be", "Te", "Te", "Te", "Te", "Be", "Be", "Be", "Be", "Be", "Be", "Te", "Be", "Te", "Te", "Te", "Te", "Te", "Te", "Te", "Be", "Be", "Be", "Be", "Te", "Te", "Te", "Te", "Be", "Be", "Be", "Be", "Te", "Te", "Te", "Te", "Be", "Be", "Be", "Be", "Te", "Te", "Te", "Te", "Be", "Be", "Be", "Be", "Te", "Te", "Te", "Te", "Be", "Be", "Be", "Be", "Te", "Te", "Te", "Te", "Be", "Be", "Be", "Be", "Te", "Te", "Te", "Te", "Be", "Be", "Be", "Be", "Te", "Te", "Te", "Te", "Be", "Be", "Be", "Be", "Be", "Be", "Te", "Te", "Be", "Te", "Be", "Te", "Be", "Be", "Be", "Te", "Te", "Be", "Te", "Te", "Te", "Te", "Te", "Te", "Te", "Zr", "Zr", "Zr", "Zr", "Zr", "Zr", "Ge", "Ge", "Ge", "Ge", "Ge", "Ge", "Ge", "Ge", "Ge", "Ge", "Ge", "Ge", "Zr", "Zr", "Zr", "Zr", "Zr", "Zr", "Ge", "Ge", "Ge", "Ge", "Ge", "Ge", "Ge", "Ge", "Ge", "Ge", "Ge", "Ge", "Zr", "Zr", "Zr", "Zr", "Zr", "Zr", "Ge", "Ge", "Ge"], "cartesian_positions_angstrom": [[-3.05, 2.508, -16.703], [4.87, 4.348, -16.7], [-3.086, 6.247, -16.639], [-0.685, 6.24, -15.937], [-0.673, 2.496, -15.897], [-0.907, 10.039, -15.713], [2.516, 6.277, -15.52], [2.564, 2.472, -15.464], [-5.37, 4.37, -15.314], [5.169, 6.261, -14.741], [-2.824, 8.145, -14.638], [-2.695, 4.332, -14.588], [0.732, 4.376, -14.596], [0.673, 0.541, -14.523], [0.615, 8.192, -14.546], [3.287, 7.979, -13.742], [-4.731, 6.333, -13.57], [-0.988, 6.278, -13.015], [-1.057, 2.322, -13.014], [3.802, 4.507, -12.689], [0.098, 10.01, -12.187], [2.058, 8.671, -11.898], [-3.929, 4.38, -11.791], [4.037, 5.589, -10.192], [1.99, 1.53, -10.084], [2.017, 7.053, -10.072], [6.013, 7.007, -10.012], [-2.049, 7.243, -9.945], [0.084, 11.385, -9.937], [-4.029, 5.877, -9.778], [-0.088, 6.025, -9.535], [2.017, 2.796, -8.041], [-2.028, 2.801, -8.028], [2.016, 8.481, -8.001], [3.983, 4.273, -8.068], [-2.014, 8.558, -7.939], [0.027, 9.9, -8.006], [-4.005, 4.233, -7.983], [-0.008, 4.213, -8.007], [2.001, 7.075, -6.004], [-2.001, 7.075, -6.004], [-2.001, 1.415, -6.004], [2.001, 1.415, -6.004], [-4.002, 5.66, -6.004], [-8.005, 5.66, -6.004], [0.0, 5.66, -6.004], [4.002, 5.66, -6.004], [-4.002, 4.245, -4.002], [0.0, 9.905, -4.002], [0.0, 4.245, -4.002], [4.002, 4.245, -4.002], [-2.001, 8.49, -4.002], [2.001, 2.83, -4.002], [2.001, 8.49, -4.002], [-2.001, 2.83, -4.002], [-2.001, 7.075, -2.001], [2.001, 1.415, -2.001], [2.001, 7.075, -2.001], [-2.001, 1.415, -2.001], [0.0, 0.0, -2.001], [4.002, 5.66, -2.001], [-4.002, 5.66, -2.001], [0.0, 5.66, -2.001], [0.0, 9.905, 0.0], [4.002, 4.245, 0.0], [-4.002, 4.245, 0.0], [0.0, 4.245, 0.0], [2.001, 2.83, 0.0], [-2.001, 2.83, 0.0], [-2.001, 8.49, 0.0], [2.001, 8.49, 0.0], [2.001, 1.415, 2.001], [-2.001, 1.415, 2.001], [-2.001, 7.075, 2.001], [2.001, 7.075, 2.001], [4.002, 5.66, 2.001], [0.0, 5.66, 2.001], [-8.005, 5.66, 2.001], [-4.002, 5.66, 2.001], [4.002, 4.245, 4.002], [0.0, 4.245, 4.002], [0.0, 9.905, 4.002], [-4.002, 4.245, 4.002], [-2.001, 2.83, 4.002], [2.001, 8.49, 4.002], [2.001, 2.83, 4.002], [-2.001, 8.49, 4.002], [-2.001, 1.415, 6.004], [2.001, 7.075, 6.004], [2.001, 1.415, 6.004], [-2.001, 7.075, 6.004], [0.0, 5.66, 6.004], [-4.002, 5.66, 6.004], [4.002, 5.66, 6.004], [0.0, 0.0, 6.004], [-3.988, 4.235, 7.979], [4.008, 4.222, 7.975], [0.007, 4.236, 7.997], [0.002, 9.905, 8.03], [2.001, 8.5, 7.978], [1.998, 2.822, 7.99], [-1.985, 8.479, 8.013], [-1.985, 2.821, 7.987], [-3.981, 5.676, 9.947], [3.986, 5.65, 9.949], [2.009, 7.065, 9.933], [-6.0, 7.035, 9.97], [0.032, 5.644, 10.004], [-1.965, 7.054, 10.014], [0.025, 11.255, 10.108], [6.017, 7.014, 9.983], [2.012, 2.878, 11.836], [-2.006, 3.172, 11.485], [2.044, 8.517, 11.879], [4.024, 4.232, 11.896], [-4.035, 4.316, 11.957], [-1.996, 8.501, 11.98], [0.024, 4.257, 12.046], [0.056, 9.88, 12.184], [2.179, 6.934, 13.73], [2.075, 1.67, 14.085], [-2.2, 7.259, 14.246], [-2.366, 3.378, 14.778], [5.566, 5.38, 14.692], [0.444, 11.068, 15.777], [0.459, 3.398, 15.869], [0.361, 7.231, 15.862], [-4.076, 5.443, 15.92], [3.905, 3.387, 16.02], [3.829, 7.198, 16.094], [-1.44, 9.122, 16.76], [-1.418, 1.54, 16.825], [-1.428, 5.347, 16.818], [1.939, 9.186, 16.93], [1.919, 5.285, 17.004], [1.832, 1.541, 17.239], [-3.788, 7.204, 17.989], [-3.875, 3.495, 18.03], [4.14, 5.296, 18.055], [-0.628, 3.464, 18.435], [-0.623, 10.951, 18.42], [-0.64, 7.23, 18.45], [-5.917, 5.321, 19.213], [2.061, 7.232, 19.161], [2.079, 3.437, 19.211], [-2.503, 5.325, 19.504], [5.502, 7.218, 19.455], [-2.503, 9.105, 19.497], [0.206, 5.336, 20.237], [0.19, 1.548, 20.247], [0.206, 9.111, 20.246], [3.419, 5.347, 20.622], [-4.543, 7.204, 20.627], [-4.559, 3.435, 20.626], [5.742, 5.336, 21.524], [-2.237, 7.218, 21.529], [-2.229, 3.422, 21.515], [-6.988, 5.334, 21.915], [1.019, 7.237, 21.9], [1.019, 3.415, 21.908], [-4.278, 5.331, 22.678], [3.72, 7.226, 22.636], [3.725, 3.424, 22.63], [-0.857, 5.326, 22.899], [-0.868, 1.525, 22.945], [-0.877, 9.132, 22.943], [1.866, 5.304, 23.657], [1.868, 1.549, 23.741], [1.848, 9.126, 23.706]]}}], "notes_on_the_results": {"notes": ["in cells 1, 2, 3 and 4 the two interfaces together are rich in the semiconductor's anions, as the search could choose among a face's endings and add atoms; a real contact with fewer to draw on could have another barrier", "in 1 of its 4 cells the two crystals have mixed, so the interface isn't abrupt: the barrier there is that of the mixed layer found, and not of the contact's own crystal and face, and the interface energy includes the heat of that reaction, as far as this thin cell and short search let it go", "the search could add or remove atoms at the chemical potentials given, as if from a reservoir, and the interface energy includes what that gained; had the two crystals been their only source, with pure elements left over, the same cells would give 1.25 J/m², or less if those elements reacted in turn"]}, "run_times": ["structure search with the learned potential PET-MAD, 6 runs (169 to 208 atoms): 732 to 1,226 s each on 16 vCPUs (AMD EPYC).", "r²SCAN relaxation in our DFT code, 3 runs (169 to 182 atoms): 241 to 393 s each on 16 vCPUs (AMD EPYC).", "r²SCAN single point in our DFT code (182 atoms): 381 s on 60 vCPUs (Intel Xeon).", "r²SCAN single point in our DFT code (170 atoms): 144 s on 16 vCPUs (AMD EPYC).", "r²SCAN relaxation in our DFT code (208 atoms): 118 s on 60 vCPUs (AMD EPYC).", "r²SCAN single point in our DFT code, 2 runs (169 to 208 atoms): 185 to 234 s each on 60 vCPUs (AMD EPYC, Intel Xeon)."]}